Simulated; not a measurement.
{"formula": "Zr3Pd4Bi4", "space_group": "I-42m", "property": "orbital make-up of the electronic states", "method": {"name": "r²SCAN, with Löwdin's projections of the states", "program": "our DFT code", "known_error": "In our tests on 61 crystals, our DFT code and VASP agreed within 0.05 eV on a centre and 1 point on a share nine times in ten, but another choice of orbitals often changes a share by 10 to 60% of itself, and typically moves a centre by 0.1 eV, or by 0.3 for an early metal's d and 0.7 for a metal's p."}, "notes": ["Our DFT code projects the states on free atoms' orbitals, made orthogonal by Löwdin's method, and our own script averages over energy, so counts and shares are approximate.", "A shell's centre is the mean energy of the middle 80% of its filled states, over all its element's atoms, and its marks are the means around their 10% and 90% points. Its count includes its share of the bonds, so a formally empty shell has one too.", "Energies are from the valence-band top, and states are counted down to −12 eV, or −17 for Zr 4d, Bi 6s and Bi 6p. A shell may have gaps between its marks, so its centre is a mean and needn't be a level. Weight in a distant band can pull a mark far out, and the centre too.", "The shares of the highest filled and the lowest empty state are means over any states that are degenerate with them. Those within 0.3 eV can differ, since a flatter band nearby can outweigh that state.", "The rest of the states lies in shells that aren't named, such as most elements' outer s, or in no orbital, as between the atoms. Most metals' empty p shells aren't projected on, so their neighbours' counts and shares take in part of that weight.", "These states are calculated without spin–orbit coupling, which would split Bi 6p.", "The remaining notes are on the crystal's structure and ground state.", "Without spin–orbit coupling, the gap in r²SCAN of a compound of Pb, Bi or Po can be far wider than the real one, as it is in PbTe and Bi₂Te₃."], "values": {"filled_shells": {"Zr 4d": {"electrons_per_atom": 2.9, "centre_eV": -2.26, "lower_mark_eV": -5.5, "upper_mark_eV": -0.4}, "Pd 4d": {"electrons_per_atom": 9.2, "centre_eV": -3.7, "lower_mark_eV": -4.7, "upper_mark_eV": -2.3}, "Bi 6s": {"electrons_per_atom": 1.7, "centre_eV": -11.23, "lower_mark_eV": -11.6, "upper_mark_eV": -7.3}, "Bi 6p": {"electrons_per_atom": 3.6, "centre_eV": -2.76, "lower_mark_eV": -5.0, "upper_mark_eV": -0.7}}, "shares_within_0.3_eV_of_the_valence_band_top_percent": {"Zr 4d": 58, "Bi 6p": 30, "Pd 4d": 6, "the rest": 6}, "shares_within_0.3_eV_of_the_conduction_band_bottom_percent": {"Zr 4d": 49, "Pd 4d": 19, "Bi 6p": 18, "Bi 6s": 5, "the rest": 9}, "shares_of_the_highest_filled_state_percent": {"Zr 4d": 45, "Bi 6p": 43, "Pd 4d": 6, "the rest": 6}, "shares_of_the_lowest_empty_state_percent": {"Zr 4d": 43, "Pd 4d": 20, "Bi 6p": 14, "Bi 6s": 9, "the rest": 14}}, "structure": {"cell": {"a": 6.483, "c": 12.716}, "sites": [["Zr", "2a", 0, 0, 0], ["Zr", "4d", 0, 0.5, 0.25], ["Pd", "8i", 0.234, 0.234, 0.1298], ["Bi", "4c", 0, 0.5, 0], ["Bi", "4e", 0, 0, 0.2675]], "relaxed_in": "r²SCAN", "starting_structure": "a calculated one from the Open Quantum Materials Database"}, "ground_state": {"method": "r²SCAN", "program": "our DFT code", "energy_above_hull_meV_per_atom": 0, "magnetic_order": "none"}, "run_times": {"this_property": ["Our DFT code, r²SCAN single point with density of states (11 atoms, 5×5×5 k-mesh, 10×10×10 k-mesh for the density of states): 36 s on 16 vCPUs (AMD EPYC)."]}}